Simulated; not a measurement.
{"formula": "Ca8AuBi5", "space_group": "I-4", "property": "band gap under pressure", "method": {"name": "r²SCAN+rVV10, from cells of slightly less and more volume with the shape and atoms relaxed, at 0 K", "program": "dft", "known_error": "In our tests of r²SCAN on nine mostly stiff crystals without moments, the gap's dE/d ln V was on average 1.0 eV from the measured one and its dE/dP 7 meV per GPa, though a soft crystal's error per GPa can be many times that."}, "notes": ["The remaining notes are on the crystal's structure and ground state.", "The ground state's two gaps alone don't show whether spin–orbit coupling has inverted the bands.", "Without spin–orbit coupling, the gap in r²SCAN+rVV10 of a compound of Pb, Bi or Po can be far wider than the real one, as it is in PbTe and Bi₂Te₃.", "With spin–orbit coupling a gap in r²SCAN+rVV10 is usually too narrow, unless the bands are inverted, so it needn't be nearer the real one than the gap without."], "caution": "Some of these results are doubtful; see the notes after them.", "structure": {"cell": {"a": 9.529, "c": 9.548}, "sites": [["Ca", "8g", 0.0712, 0.3265, 0.9535], ["Ca", "8g", 0.0772, 0.1805, 0.3128], ["Au", "2a", 0, 0, 0], ["Bi", "2c", 0, 0.5, 0.25], ["Bi", "8g", 0.1309, 0.2507, 0.633]], "relaxed_in": "r²SCAN+rVV10", "starting_structure": "a calculated one from the Alexandria database"}, "values": {"gap_slope_with_pressure_meV_per_GPa": -16.1, "gap_slope_with_log_volume_eV": 0.61, "least_direct_gap_slope_with_log_volume_eV": 0.62, "hydrostatic_bulk_modulus_GPa": 38.1}, "ground_state": {"method": "r²SCAN+rVV10", "program": "dft", "energy_above_hull_meV_per_atom": 32, "band_gap_eV": 0.7, "band_gap_with_spin_orbit_eV": 0.24, "magnetic_order": "none"}, "notes_on_the_results": {"notes": ["With 2% less and more volume (steps of 0.02 in ln V), and the shape and atoms relaxed, the pressure changes by +0.79 and −0.73 GPa, which is a bulk modulus of 38.1 GPa. Each 1% of volume changes a by 0.33% and c by 0.33%.", "The r²SCAN+rVV10 gap changes by −13 meV when squeezed and by +12 meV when stretched, so dE/d ln V is 0.61 eV and dE/dP is −16.1 meV per GPa.", "The least direct gap changes by −13 meV when squeezed and by +12 meV when stretched, so its dE/d ln V is 0.62 eV and its dE/dP is −16.2 meV per GPa.", "A slope of under 1 eV in the volume is within the method's error, so even its sign is unsure.", "Spin–orbit coupling more than halves the gap in r²SCAN+rVV10, so these values, which leave it out, may be far off."]}, "run_times": {"this_property": ["r²SCAN+rVV10 relaxation in a fixed cell, 5 runs (14 atoms, 96 k-points): from 11 s (2 steps) to 33 s (4 steps) on 16 vCPUs (Intel Xeon), summing to 1.8 min.", "r²SCAN+rVV10 single point with band energies, 3 runs (14 atoms, 4×4×4 k-mesh, bands at 35 k-points): 11 to 14 s each on 16 vCPUs, summing to 39 s.", "Together these used 40 vCPU-minutes."]}}